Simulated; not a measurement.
{"formula": "MnRhZn6", "space_group": "P-6m2", "property": "magnetic ground state among collinear orders", "method": {"name": "r²SCAN", "program": "dft", "known_error": "On metals of V to Ni other than oxides and halides in our tests, it told rightly whether a magnet has a net moment or is an antiferromagnet in 82 of 96, made strong magnets' net moments 14% too large on average, and gave moments to 13 of 22 that have no magnetic order. Its competing phases and elements may have used any of our builds. Put on one zero, their energies agreed within 0.13 meV per atom in nine of ten, but about one magnetic run in fifty ended in another state."}, "notes": ["The moments are spins alone, and a site's is that within a sphere whose radius is about 0.4 of its atom's shortest bond.", "A label such as Zn1 counts that element's sites, in the structure's order.", "The polarisation is averaged over about 0.1 eV.", "Moments that are too large can reverse the polarisation's sign, as they do in iron.", "In our tests r²SCAN made most magnetic metals' net moments too large, a few by over half. A weak moment can be several times too large, and even a large one may not be real."], "caution": "Some of these results are doubtful; see the notes after them.", "structure": {"cell": {"a": 5.395, "c": 4.331}, "sites": [["Mn", "1a", 0, 0, 0], ["Rh", "1d", "1/3", "2/3", 0.5], ["Zn", "3j", 0.5004, 0.4996, 0], ["Zn", "3k", 0.8345, 0.1655, 0.5]], "relaxed_in": "r²SCAN", "starting_structure": "a calculated one from the Alexandria database"}, "values": {"magnetic_order": "ferromagnetic", "kind_of_order_is_decided_in_this_method": true, "net_moment_μB_per_formula_unit": 3.56, "magnetisation_T": 0.38, "site_moments_μB": {"Mn": 3.66, "Rh": 0.06, "Zn1": -0.04}, "spin_polarisation_at_fermi_level_percent": 10, "list_of_orders": [{"order": "parallel spins", "energy_meV_per_magnetic_atom": 0}, {"order": "spins opposed in none of the Mn–Mn pairs at 4.33 Å and 1/3 at 5.39 Å", "energy_meV_per_magnetic_atom": 28}, {"order": "spins opposed in none of the Mn–Mn pairs at 4.33 Å and 2/3 at 5.39 Å", "energy_meV_per_magnetic_atom": 46}, {"order": "spins opposed in all of the Mn–Mn pairs at 4.33 Å and none at 5.39 Å", "energy_meV_per_magnetic_atom": 86}]}, "ground_state": {"method": "r²SCAN", "program": "dft", "energy_above_hull_meV_per_atom": 27}, "notes_on_the_results": {"notes": ["By their coarse meshes of k-points, the list's energies can be several meV off.", "This is the lowest state found from five collinear starts. The list's distances and energies, per Mn, are from rougher runs with fewer k-points, on the structure relaxed from parallel spins. With the two compared states relaxed and with the full k-points, the best other state of short period (spins opposed in none of the pairs at 4.33 Å and 2/3 at 5.39 Å) lies 43 meV per Mn higher. An order that turns over less often, as with two layers up and two down, or unevenly, as with one spin in four, lies closer to parallel spins, at +28 meV per Mn with the full k-points, but isn't counted as the best other state. The list leaves out further states, from +91 up."]}}